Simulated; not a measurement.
{"formula": "Sr12Au5In", "space_group": "Immm", "property": "plasma frequency and Fermi velocity", "method": {"name": "r²SCAN", "program": "The DFT code and BoltzTraP2 26.3.1", "known_error": "In our tests on 28 metals, its plasma frequencies missed the measured ones by 13% in the median and were mostly too high, most of all in the magnets Fe and FeSn, at 1.7 and 2.6 times the measured."}, "notes": ["BoltzTraP2 interpolated the bands from 1000 irreducible k-points. The sums over the Fermi surface are at 300 K, without spin–orbit coupling. The plasma frequency is Drude's, unscreened. All electrons are taken to have one mean free path λ, which isn't calculated. Correlations that make electrons heavier are left out."], "values": {"plasma_frequency_eV": 1.5, "rms_fermi_velocity_1e5_m_per_s": 2.12, "resistivity_times_mean_free_path_1e-16_ohm_m2": 52.0, "lowest_plasma_frequency_eV": 1.28, "highest_plasma_frequency_eV": 1.71, "resistivity_times_mean_free_path_along_best_axis_1e-16_ohm_m2": 44.3, "resistivity_times_mean_free_path_along_worst_axis_1e-16_ohm_m2": 62.0}, "structure": {"cell": {"a": 10.264, "b": 10.958, "c": 11.671}, "sites": [["Sr", "8l", 0, 0.1848, 0.2388], ["Sr", "8m", 0.3114, 0, 0.3392], ["Sr", "8n", 0.2815, 0.1743, 0], ["Au", "2a", 0, 0, 0], ["Au", "4g", 0, 0.3286, 0], ["Au", "4j", 0.5, 0, 0.1268], ["In", "2c", 0.5, 0.5, 0]], "relaxed_in": "r²SCAN", "starting_structure": "a calculated one from the Alexandria database"}, "ground_state": {"method": "r²SCAN", "program": "dft", "energy_above_hull_meV_per_atom": 45, "magnetic_order": "none"}, "notes_on_the_results": {"notes": ["The plasma frequency is 1.71 eV along b, 1.48 along c and 1.28 along a, with a root mean square of 1.50. On their own k-mesh, these sums have 0.70 states per eV and atom at the Fermi level.", "The resistivity times λ is 44.3 × 10⁻¹⁶ Ω m² along b, 52.7 along c and 62.0 along a, with a harmonic mean of 52.0."]}, "run_times": {"this_property": ["r²SCAN single point with band energies, 10 runs (18 atoms, 72 k-points): from 20 s (bands at 25 k-points) to 2.3 min (bands at 320 k-points) on 16 vCPUs, summing to 12 min.", "BoltzTraP2, band interpolation and Boltzmann transport, 5 runs (18 atoms): from 3 s (12 bands, 25 irreducible k-points) to 9 s (12 bands, 1,000 irreducible k-points) on 4 vCPUs (AMD EPYC), summing to 22 s.", "Together these used 3.3 vCPU-hours."]}}